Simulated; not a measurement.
{"formula": "Ti2NbRh5", "space_group": "Pbam", "property": "relaxed structure and formation energy", "method": {"name": "r²SCAN", "program": "dft", "known_error": "On alloys and other crystals with few anions or none in our tests, it missed measured formation enthalpies by 0.05 eV per atom and volumes by 1.5% on average. Its competing phases and elements may have used any of our builds. Put on one zero, their energies agreed within 0.13 meV per atom in nine of ten, but about one magnetic run in fifty ended in another state."}, "notes": ["A learned potential took the relaxation's first steps, and DFT finished it. No distortion of lower symmetry was looked for, except any that an order of spins or orbitals brings, so the crystal may be unstable against one.", "The hull is built from a list of measured and predicted phases of these elements, in the same method. Most of those were relaxed by a learned potential and then loosely by DFT, which in a few left the potential's cell as it was.", "In our tests the cohesive energies of 22 transition metals missed by 0.4 eV per atom on average, and a compound carries its elements' errors in proportion.", "The states at the Fermi level are averaged over about 0.1 eV.", "A label such as Rh1 counts that element's sites, in the structure's order.", "The formation energy is relative to ω-Ti (lower in r²SCAN than its usual form), bcc Nb and fcc Rh.", "Our list of phases has no other structure of this formula, so none was compared."], "structure": {"cell": {"a": 5.414, "b": 10.579, "c": 4.131}, "sites": [["Ti", "4g", 0.1625, 0.3534, 0], ["Nb", "2b", 0, 0, 0.5], ["Rh", "2d", 0, 0.5, 0.5], ["Rh", "4g", 0.1928, 0.1081, 0], ["Rh", "4h", 0.0963, 0.7623, 0.5]], "relaxed_in": "r²SCAN", "before_relaxation": {"source": "a calculated one from the Alexandria database", "space_group": "Pbam", "cell": {"a": 5.46, "b": 10.695, "c": 4.147}, "sites": [["Ti", "4g", 0.1658, 0.3535, 0], ["Nb", "2b", 0, 0, 0.5], ["Rh", "2d", 0, 0.5, 0.5], ["Rh", "4g", 0.1967, 0.1087, 0], ["Rh", "4h", 0.0893, 0.7611, 0.5]]}}, "values": {"formation_energy_eV_per_atom": -0.699, "energy_above_hull_meV_per_atom": 32, "cohesive_energy_eV_per_atom": 6.07, "band_gap_eV": 0.0, "states_at_fermi_level_per_eV_per_atom": 0.4, "unenhanced_sommerfeld_coefficient_mJ_per_K2_per_mol_of_atoms": 0.94, "density_g_per_cm3": 9.87, "volume_Å3_per_atom": 14.79, "magnetic_order": "none", "dimensions_of_bonding": 3, "is_polar": false, "nearest_neighbours_Å": {"Nb–Rh": 2.57, "Ti–Rh": 2.58}, "neighbours": {"Ti": "10 Rh at 2.58 to 2.90 Å and 2 Nb at 3.16 Å", "Nb": "8 Rh (2 at 2.57, 4 at 2.58 and 2 at 2.71 Å) and 4 Ti at 3.16 Å", "Rh1": "2 Nb at 2.71 Å, 4 Ti at 2.73 Å and 6 Rh (2 at 2.82 and 4 at 2.89 Å) [cuboctahedron]", "Rh2": "4 Ti at 2.58 to 2.90 Å, 2 Nb at 2.58 Å and 7 Rh at 2.87 to 3.10 Å", "Rh3": "1 Nb at 2.57 Å, 4 Ti (2 at 2.63 and 2 at 2.78 Å) and 7 Rh at 2.72 to 2.93 Å"}, "shortest_distances_of_other_pairs_Å": {"Ti–Ti": 3.48}, "lowest_mixture_of_other_formulas": [{"formula": "Ti3Rh5", "space_group": "Pbam", "share_of_atoms": 0.667, "formation_energy_eV_per_atom": -0.838, "structure_is_from": "the Materials Project"}, {"formula": "NbRh3", "space_group": "P6_3/mmc", "share_of_atoms": 0.167, "formation_energy_eV_per_atom": -0.582, "structure_is_from": "the Materials Project"}, {"formula": "NbRh", "space_group": "P4/mmm", "share_of_atoms": 0.167, "formation_energy_eV_per_atom": -0.452, "structure_is_from": "the Materials Project"}], "energy_above_that_mixture_meV_per_atom": 32}, "notes_on_the_results": {"notes": ["No lower state came from starting with parallel or opposed spins."]}, "run_times": {"relaxation_and_ground_state": ["The learned potential PET-MAD, first guess at the structure, which DFT may not use (16 atoms): 12 s on 4 vCPUs (AMD EPYC).", "r²SCAN single point, 5 runs (16 atoms): from 11 s (168 k-points, light settings) to 31 s (140 k-points, light settings) on 4 vCPUs, summing to 1.7 min.", "r²SCAN single point, 9 runs: from 6 s (16 atoms, 140 k-points, spin-polarised, light settings) to 37 s (32 atoms, 96 k-points, spin-polarised, light settings) on 16 vCPUs, summing to 2.6 min.", "r²SCAN relaxation, 2 runs (16 atoms, 6 steps): 9 s (168 k-points) and 14 s (378 k-points) on 16 vCPUs (AMD EPYC).", "r²SCAN single point with band energies (16 atoms, 192 k-points, bands at 183 k-points): 50 s on 16 vCPUs (Intel Xeon).", "Together these used 69 vCPU-minutes."]}}